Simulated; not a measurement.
{"formula": "Mg2InCr3S8", "space_group": "R-3m", "property": "magnetocrystalline anisotropy and orbital moments", "method": {"name": "r²SCAN with spin–orbit coupling, in the projected form, by second variation, without the spins' canting", "program": "dft", "known_error": "On insulators with first-row d³ or high-spin d⁵ ions in our tests, it missed the measured anisotropy by up to 0.35 meV per magnetic atom. On eight of those in the DFT code, second variation missed by up to 0.13 meV, which was half of that crystal's measured value, and gave the wrong sign for one with a tiny anisotropy. r²SCAN has no unique form for spins that can tilt. On 60 random magnets with small cells, in the DFT code but with older PAW data and coarser k-meshes, the spin–orbit part in its multicollinear form, which we trust less, differed from the projected form's by a median of 21%, and had the other sign for 6."}, "notes": ["The anisotropy is for 0 K, and includes the dipolar energy. We haven't tested the orbital moments against measurements.", "An element's sites are numbered as they come in the structure.", "The remaining notes are on the crystal's structure and ground state.", "r²SCAN can choose the wrong magnetic order, or give one to a crystal that really has none."], "caution": "Some of these results are doubtful; see the notes after them.", "structure": {"cell": {"a": 7.269, "c": 18.119}, "sites": [["Mg", "6c", 0, 0, 0.3748], ["In", "3a", 0, 0, 0], ["Cr", "9d", 0.5, 0, 0.5], ["S", "6c", 0, 0, 0.2376], ["S", "18h", 0.1556, 0.8444, 0.0933]], "relaxed_in": "r²SCAN", "starting_structure": "a calculated one from the Materials Project"}, "values": {"anisotropy_constant_MJ_per_m3": -0.081, "anisotropy_energy_meV_per_magnetic_atom": -0.047, "easy_plane_at_right_angles_to": "c", "direction_is_clear_of_the_known_error": false, "orbital_moments_μB": {"spins along c": {"Cr": -0.018}, "spins along a": {"Cr": -0.017}}}, "ground_state": {"method": "r²SCAN", "program": "dft", "energy_above_hull_meV_per_atom": 18, "magnetic_order": "antiferromagnetic"}, "notes_on_the_results": {"notes": ["In the calculated order, spins are parallel out to 6.29 Å, and opposed in all of the Cr–Cr pairs at 6.39 Å and in none at 7.27 Å. The real crystal's pattern can be another.", "Spin–orbit coupling is added to the collinear state by second variation. In r²SCAN the spin moments within atomic spheres are Cr ±2.78, S1 ±0.07, S2 ±0.05 μB. Without spin–orbit coupling, and on a rough k-mesh, the gap is about 2.0 eV.", "The spins come out lying in the plane at right angles to c. Along c they cost 0.047 meV per magnetic atom more, so K = −0.081 MJ/m³. K is less than semilocal functionals usually miss by in an insulator, so which direction is easier isn't settled.", "In meV per magnetic atom, the energy along a less that along c is made of +0.011 from spin–orbit coupling in second variation and −0.058 from the dipolar fields between the atoms (without a sample's shape). Half the change in each element's spin–orbit energy is Mg +0.000, In −0.001, Cr +0.013, S −0.001. That splits what two elements cause together equally between them, and would add up to the first part if second order were exact.", "Orbital moments are means over a site's atoms, projected on orthogonalised (Löwdin) atomic orbitals, in second variation, and positive where parallel to the atom's spin.", "The dipolar part is summed over the spin density of the run without spin–orbit coupling. It leaves out each atom's field on itself, taking an atom to be all the points that lie nearest to it. With touching spheres as the atoms, it would be −0.057 meV per magnetic atom, in place of −0.058.", "In its projected form, r²SCAN sees the spin density only along the direction that is being tested, so a tilt of the spins away from that direction has no exchange field. Symmetry lets the spins cant when they lie along some of these directions. The projected form leaves out the energy of that canting, which can exceed the whole anisotropy, and reverse its sign. Second variation in the multicollinear form, which includes canting but can also give an ion a false anisotropy, above all one of spin ½, would make the whole energy along a less that along c −0.044 meV per magnetic atom, in place of −0.047.", "The finest k-mesh has 200 points, with a smearing of 0.05 eV. The directions are compared by their free energies at that smearing. The PAW data and the cutoff, of 528 eV, are the defaults of the DFT code.", "The remaining notes are on the crystal's structure and ground state.", "Without a U, the gap in r²SCAN of a compound with moments on an open d shell can be several times too narrow."]}, "run_times": {"this_property": ["r²SCAN single point (28 atoms, 25 k-points, spin-polarised): 8 s on 8 vCPUs (Intel Xeon).", "NumPy and SciPy, dipolar sum over the spin density: 10 s on 8 vCPUs (Intel Xeon).", "r²SCAN single point with force-theorem magnetic anisotropy, continued from the converged state, 3 runs (28 atoms, 25 k-points, spin-polarised): from 40 s to 2.0 min (200-point k-mesh for the non-self-consistent bands) on 8 vCPUs (Intel Xeon), summing to 4.2 min.", "Together these used 36 vCPU-minutes."]}}